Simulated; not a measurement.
{"material": "amorphous SiO₂/largely crystalline HfO₂ with an oxide layer of 75% Y and 25% Gd", "family": "dipole layers between amorphous silica and largely crystalline hafnia", "design": {"dopant": "Y", "codopant": "Gd", "share": 25}, "added_cations_1e14_per_cm2": {"Gd": 1.81, "Y": 5.44}, "method": "Learned potentials made this structure. NEP89 quenched the two films, and PET-MAD relaxed them, and then, with every mass set to 25 u, melted the middle of the stack at 5000 K, held it at 3200 K for 4.5 ps, cooled it to 1400 K in 9 ps and then to 100 K, and relaxed it. r²SCAN in VASP at 420 eV (PAW, Γ point, dipole correction) then relaxed it for up to 12 steps, towards 0.12 eV/Å. Atoms tagged 0 stayed where the potentials put them, and those tagged 2 moved as one body. A threshold shift is the vacuum step of a blank, which is the same stack with a layer of HfO₂, less this stack's. The learned potential is poor for open 4f shells, so it melted Y in place of Gd, and only the DFT relaxation tells the two apart. There Gd is trivalent, with its 4f electrons held in the core, so their levels are left out of the gap. Our DFT code has no PAW file of Eu, Gd or Yb with 4f in the core, so VASP calculated these cells. The undoped ones are our DFT code's.", "check_against_measurements": "This method missed its check: for six elements, differences between mean shifts were 0.32 V off, where 0.25 was allowed and predicting no change gives 0.44. That supports a large change's direction, and not its size. The other quantities are unchecked. Measured with Gd alone, in other stacks: about −0.35 V from a cap of unknown dose, though +0.11 V without the gate's silicon overlayer (Caraveo-Frescas et al., Applied Physics Letters, 2012). Measured with Y alone, in other stacks: −0.14 V for 0.1 nm of its oxide, and −0.22 V for 0.7 nm (Zheng et al., IEEE Transactions on Electron Devices, 2022).", "limits": "There is no silicon channel, gate metal or fixed charge, and the layer was put at the interface by hand. The potentials have no explicit long-range electrostatics. PET-MAD's energies favour large dipoles more than r²SCAN's do, so it probably exaggerates differences between layers. The slab's free faces can set its gap. The melt's height is fixed by an assumed volume for each oxide, which the added thickness mostly repeats.", "note": "This is one small glass. Its step scatters from glass to glass by 0.6 to 1.2 V, depending on the layer, so only the mean of many is a prediction. A state's shares are of its weight inside VASP's PAW spheres, and another division would give other shares.", "zero_of_the_shifts": "The blank only adds HfO₂ to HfO₂, which should shift nothing, yet its vacuum step lies 0.26 ± 0.05 V from that of the stack with no layer, for an unknown cause. So the zero of these shifts is unsure by about that much, and those from the blank were mostly more negative than the measured ones.", "threshold_shift_of_all_cells_V": {"mean": -0.417, "standard_error": 0.066, "cells": 128, "mean_from_the_stack_with_no_layer": -0.152}, "r2SCAN": {"vacuum_step_hafnia_less_silica_eV": -0.997, "slab_gap_eV": 3.783, "highest_filled_state_shares": {"O": 0.87, "Si": 0.0, "Hf": 0.01, "Y": 0.07, "Gd": 0.05}, "lowest_empty_state_shares": {"O": 0.14, "Si": 0.0, "Hf": 0.81, "Y": 0.04, "Gd": 0.0}, "threshold_shift_V": -0.105, "largest_force_left_eV_per_angstrom": 0.203, "dopants": {"Gd": {"effective_coordination_number": 4.14, "oxygen_bond_angstrom": 2.192, "share_of_its_oxygens_on_Si": 0.44, "share_of_its_oxygens_on_Hf": 0.33}, "Y": {"effective_coordination_number": 4.76, "oxygen_bond_angstrom": 2.247, "share_of_its_oxygens_on_Si": 0.21, "share_of_its_oxygens_on_Hf": 0.62}}, "Si_O_Si_bridges": 45, "oxygens_on_one_Si": 6, "O_O_bonds": 0}, "structure_from_the_learned_potentials": {"cell_angstrom": [10.5, 10.5, 29.0], "elements": "O Si O Si O O Si Si O Si O Si O O O O Si O O O O Si Si O O O Si O O O O O Si O O O O Si O O O O Si O O Si Si Si O O O Si O O Si O O O O O O Si Si O O O O O Si Si Si Si O O O O O Hf O Hf O Hf O O O O Hf O O O Hf O O O Hf Hf O O O O O Hf O O O Hf O O O O O Hf Hf Hf Hf Hf Hf O O Hf O O O O Hf Hf O Hf O O Hf O Hf O O O O Hf Hf Hf O O O O O Y O O O Gd O Y O Y Gd O O Y O O Y O Y O", "tags": "11000111100000111010100001100110101010001001010000001100100111111111110012121112111122121221121111122122122212211212212221221212222211112212121111111111111111111111", "positions_angstrom": [[1.007, 8.836, 13.194], [7.003, 2.355, 11.065], [5.775, 4.204, 5.421], [0.482, 7.724, 6.064], [7.397, 4.171, 7.431], [2.864, 3.515, 9.749], [5.618, 10.279, 10.829], [1.637, 7.354, 13.317], [6.694, 3.538, 12.119], [7.151, 4.893, 5.984], [1.87, 5.605, 8.3], [2.647, 4.184, 8.31], [4.549, 8.046, 6.322], [10.038, 4.964, 7.296], [7.129, 2.723, 9.518], [6.954, 5.413, 10.524], [6.3, 6.659, 9.763], [0.224, 9.252, 5.52], [7.549, 7.683, 9.6], [6.677, 8.81, 7.435], [5.625, 1.436, 11.106], [1.114, 0.074, 5.972], [10.056, 5.0, 5.664], [2.691, 8.866, 8.225], [0.391, 0.531, 7.341], [0.975, 4.154, 11.395], [2.59, 3.911, 11.292], [0.072, 7.45, 7.64], [1.223, 1.496, 5.191], [10.251, 5.939, 9.851], [0.602, 6.405, 12.463], [8.544, 4.627, 5.16], [2.864, 9.026, 9.815], [0.797, 4.043, 5.184], [8.885, 9.708, 11.745], [3.434, 2.932, 5.475], [6.81, 10.16, 9.738], [5.918, 7.465, 6.953], [4.088, 4.281, 7.574], [10.306, 6.548, 5.182], [3.217, 7.462, 12.803], [8.363, 1.619, 7.526], [0.286, 5.98, 8.32], [0.378, 0.78, 12.199], [2.669, 10.062, 6.026], [7.37, 5.046, 12.078], [9.507, 0.617, 8.148], [7.537, 9.067, 8.781], [5.611, 6.534, 8.245], [2.092, 7.518, 6.012], [8.942, 9.605, 8.253], [4.738, 3.371, 6.378], [8.314, 1.647, 11.71], [9.83, 0.995, 9.708], [7.131, 2.637, 7.915], [1.788, 3.089, 7.438], [9.03, 4.928, 12.029], [5.706, 2.26, 7.148], [6.842, 6.506, 6.016], [6.919, 5.888, 13.338], [4.268, 9.795, 10.101], [9.528, 0.583, 11.261], [3.73, 6.829, 11.386], [5.216, 7.196, 10.868], [3.077, 2.89, 12.372], [2.765, 7.478, 10.277], [5.763, 9.811, 12.359], [1.801, 9.798, 10.751], [1.548, 10.147, 12.35], [10.435, 5.386, 11.367], [1.808, 2.898, 5.8], [3.081, 8.616, 6.66], [8.94, 8.0, 20.062], [1.968, 9.022, 23.836], [0.065, 0.225, 18.231], [5.468, 9.02, 23.832], [5.414, 5.473, 20.143], [0.183, 6.8, 19.71], [8.929, 5.49, 20.091], [3.719, 2.623, 23.398], [8.908, 2.709, 19.6], [3.703, 6.956, 19.699], [3.698, 5.583, 18.1], [7.019, 5.471, 18.117], [3.721, 4.092, 22.007], [7.22, 4.091, 22.016], [5.418, 4.226, 18.416], [1.977, 6.579, 23.78], [2.031, 5.482, 20.161], [0.218, 4.095, 22.02], [7.217, 2.618, 23.403], [8.906, 5.28, 15.937], [7.298, 8.16, 18.078], [8.967, 6.578, 23.788], [3.693, 1.74, 19.796], [0.166, 1.669, 19.644], [7.748, 8.59, 14.878], [6.775, 2.712, 17.81], [2.147, 0.246, 19.889], [1.972, 3.771, 23.828], [7.222, 1.366, 21.816], [5.665, 9.398, 18.444], [3.726, 6.621, 21.822], [0.21, 1.369, 21.822], [1.985, 4.268, 16.307], [5.471, 5.21, 22.304], [0.216, 9.341, 22.022], [7.221, 6.619, 21.825], [0.488, 2.822, 17.945], [3.716, 9.34, 22.015], [8.966, 3.77, 23.836], [5.473, 2.014, 16.165], [1.94, 4.236, 18.446], [3.719, 7.872, 23.409], [1.748, 9.399, 18.348], [0.218, 7.874, 23.416], [8.968, 5.211, 22.312], [1.932, 7.968, 19.885], [5.469, 1.327, 23.768], [7.218, 7.871, 23.412], [3.717, 1.366, 21.816], [8.99, 0.23, 20.232], [7.22, 9.338, 22.018], [5.469, 6.576, 23.782], [8.963, 9.404, 18.648], [0.216, 2.623, 23.406], [5.473, 2.814, 19.981], [5.469, 10.454, 22.299], [0.22, 6.621, 21.83], [8.966, 9.022, 23.84], [1.966, 10.458, 22.305], [5.465, 3.769, 23.829], [7.224, 6.764, 19.697], [1.95, 2.805, 20.01], [2.116, 10.134, 16.5], [3.705, 2.791, 18.054], [1.966, 1.331, 23.773], [8.966, 10.458, 22.306], [7.2, 1.651, 19.641], [1.971, 5.211, 22.306], [5.494, 7.97, 19.929], [8.964, 1.328, 23.779], [2.884, 0.01, 13.195], [5.317, 0.237, 19.988], [4.869, 7.434, 15.653], [3.842, 9.395, 15.508], [1.773, 6.646, 14.76], [0.189, 2.732, 14.849], [0.331, 5.463, 18.22], [0.202, 4.795, 14.91], [5.058, 0.102, 16.89], [3.668, 5.625, 15.803], [0.101, 8.204, 18.127], [8.944, 4.307, 17.956], [4.427, 1.52, 13.14], [3.726, 1.81, 15.222], [5.242, 4.134, 16.226], [7.128, 6.691, 15.394], [3.472, 5.265, 11.518], [6.313, 1.331, 14.526], [7.627, 10.099, 13.507], [7.355, 0.163, 18.294], [1.615, 1.947, 16.073], [3.716, 8.568, 18.138]]}, "structure_after_r2SCAN": {"cell_angstrom": [10.5, 10.5, 29.0], "elements": "O Si O Si O O Si Si O Si O Si O O O O Si O O O O Si Si O O O Si O O O O O Si O O O O Si O O O O Si O O Si Si Si O O O Si O O Si O O O O O O Si Si O O O O O Si Si Si Si O O O O O Hf O Hf O Hf O O O O Hf O O O Hf O O O Hf Hf O O O O O Hf O O O Hf O O O O O Hf Hf Hf Hf Hf Hf O O Hf O O O O Hf Hf O Hf O O Hf O Hf O O O O Hf Hf Hf O O O O O Y O O O Gd O Y O Y Gd O O Y O O Y O Y O", "tags": "11000111100000111010100001100110101010001001010000001100100111111111110012121112111122121221121111122122122212211212212221221212222211112212121111111111111111111111", "positions_angstrom": [[0.754, 8.698, 12.865], [6.93, 2.377, 11.051], [5.775, 4.204, 5.421], [0.482, 7.724, 6.064], [7.397, 4.171, 7.431], [2.918, 3.497, 9.725], [5.612, 10.272, 10.744], [1.471, 7.306, 13.23], [6.574, 3.561, 12.082], [7.151, 4.893, 5.984], [1.87, 5.605, 8.3], [2.647, 4.184, 8.31], [4.549, 8.046, 6.322], [10.038, 4.964, 7.296], [7.114, 2.74, 9.51], [6.938, 5.39, 10.454], [6.252, 6.65, 9.765], [0.224, 9.252, 5.52], [7.468, 7.724, 9.661], [6.677, 8.81, 7.435], [5.58, 1.425, 11.018], [1.114, 0.074, 5.972], [10.056, 5.0, 5.664], [2.691, 8.866, 8.225], [0.391, 0.531, 7.341], [0.838, 4.046, 11.155], [2.457, 3.842, 11.231], [0.072, 7.45, 7.64], [1.223, 1.496, 5.191], [10.197, 5.986, 9.836], [0.556, 6.157, 12.505], [8.544, 4.627, 5.16], [2.825, 9.028, 9.796], [0.797, 4.043, 5.184], [8.757, 9.732, 11.672], [3.434, 2.932, 5.475], [6.783, 10.211, 9.644], [5.918, 7.465, 6.953], [4.088, 4.281, 7.574], [10.306, 6.548, 5.182], [3.093, 7.41, 12.804], [8.363, 1.619, 7.526], [0.286, 5.98, 8.32], [0.278, 0.759, 12.166], [2.669, 10.062, 6.026], [7.276, 5.05, 12.033], [9.507, 0.617, 8.148], [7.537, 9.067, 8.781], [5.611, 6.534, 8.245], [2.092, 7.518, 6.012], [8.942, 9.605, 8.253], [4.738, 3.371, 6.378], [8.241, 1.691, 11.702], [9.786, 1.023, 9.703], [7.131, 2.637, 7.915], [1.788, 3.089, 7.438], [8.939, 4.876, 11.998], [5.706, 2.26, 7.148], [6.842, 6.506, 6.016], [6.801, 5.982, 13.205], [4.233, 9.776, 10.084], [9.416, 0.616, 11.241], [3.617, 6.775, 11.378], [5.105, 7.085, 10.852], [2.854, 2.795, 12.315], [2.659, 7.496, 10.307], [5.711, 9.748, 12.25], [1.72, 9.863, 10.616], [1.374, 10.067, 12.207], [10.33, 5.289, 11.295], [1.808, 2.898, 5.8], [3.081, 8.616, 6.66], [8.511, 7.776, 19.504], [1.535, 8.798, 23.306], [-0.398, -0.008, 17.749], [5.035, 8.796, 23.302], [5.012, 5.266, 19.676], [-0.245, 6.589, 19.181], [8.512, 5.27, 19.588], [3.286, 2.399, 22.868], [8.536, 2.447, 19.149], [3.252, 6.77, 19.203], [3.328, 5.369, 17.675], [6.612, 5.286, 17.662], [3.288, 3.868, 21.477], [6.787, 3.867, 21.486], [5.033, 4.024, 18.022], [1.544, 6.355, 23.25], [1.612, 5.282, 19.656], [-0.216, 3.871, 21.489], [6.784, 2.394, 22.872], [8.525, 5.145, 15.641], [6.859, 7.923, 17.566], [8.534, 6.354, 23.257], [3.294, 1.511, 19.299], [-0.211, 1.44, 19.135], [7.711, 8.628, 14.946], [6.461, 2.542, 17.44], [1.694, 0.042, 19.382], [1.538, 3.547, 23.298], [6.789, 1.142, 21.286], [5.228, 9.169, 17.918], [3.293, 6.396, 21.291], [-0.223, 1.145, 21.291], [1.704, 4.143, 15.868], [5.038, 4.986, 21.774], [-0.218, 9.117, 21.492], [6.788, 6.395, 21.295], [0.141, 2.59, 17.45], [3.284, 9.116, 21.485], [8.533, 3.546, 23.306], [5.161, 1.818, 15.884], [1.556, 4.029, 17.976], [3.286, 7.648, 22.878], [1.273, 9.207, 17.847], [-0.215, 7.65, 22.885], [8.535, 4.986, 21.781], [1.48, 7.762, 19.371], [5.036, 1.102, 23.238], [6.785, 7.647, 22.882], [3.284, 1.142, 21.286], [8.524, -0.027, 19.706], [6.787, 9.114, 21.487], [5.036, 6.352, 23.251], [8.522, 9.18, 18.084], [-0.217, 2.398, 22.876], [5.068, 2.564, 19.53], [5.036, 10.23, 21.768], [-0.213, 6.397, 21.3], [8.533, 8.798, 23.31], [1.533, 10.234, 21.774], [5.032, 3.544, 23.298], [6.799, 6.571, 19.209], [1.562, 2.592, 19.519], [1.715, 10.076, 16.096], [3.346, 2.603, 17.61], [1.533, 1.106, 23.242], [8.533, 10.234, 21.775], [6.821, 1.395, 19.172], [1.538, 4.987, 21.776], [5.05, 7.747, 19.39], [8.531, 1.104, 23.249], [2.678, -0.209, 13.137], [4.88, -0.003, 19.462], [4.682, 7.238, 15.429], [3.358, 8.996, 15.191], [1.625, 6.88, 14.772], [-0.182, 2.751, 14.441], [-0.059, 5.226, 17.718], [-0.134, 4.809, 14.647], [4.624, -0.138, 16.388], [3.47, 5.424, 15.421], [-0.334, 7.973, 17.596], [8.514, 4.052, 17.551], [4.237, 1.325, 12.939], [3.469, 1.838, 14.896], [4.949, 3.939, 15.898], [6.922, 6.697, 15.344], [3.264, 5.23, 11.564], [6.117, 1.238, 14.3], [7.523, 10.05, 13.497], [6.903, -0.058, 17.775], [1.308, 1.853, 15.534], [3.243, 8.364, 17.617]]}, "run_times": ["melt and quench of 2 cells with the learned potential PET-MAD, 64 runs (164 atoms): 2,762 to 4,802 s each on 4 vCPUs (AMD EPYC, Intel Xeon).", "r²SCAN relaxation in VASP, 128 runs (164 atoms): 996 to 7,577 s each on 16 vCPUs (AMD EPYC, Intel Xeon).", "HSE06 single point in VASP, 4 runs (164 atoms): 1,537 to 2,194 s each on 16 vCPUs (AMD EPYC, Intel Xeon)."]}